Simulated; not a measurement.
{"formula": "Sr2RhIr", "space_group": "Amm2", "property": "Bader charges", "method": {"name": "r²SCAN, with Bader's analysis of the density", "program": "our DFT code", "known_error": "In our tests on over 100 crystals, our DFT code's and VASP's mean charges of an element differed by 0.01 e in the median, and by about 0.3 e at most, in perchlorates, where our DFT code's match a calculation with all the electrons."}, "notes": ["A Bader charge is not an oxidation state: in a salt it's usually smaller, and in an alloy it also counts how the atoms share the space.", "Our own script averages the atoms' charges, and gives any maximum of the density on a bond between two like atoms of a non-metal or metalloid to those atoms.", "Electrons between the atoms, as in an electride, count as an atom's unless the density has a maximum there.", "The values leave out spin–orbit coupling."], "values": {"mean_charges_e": {"Sr": 1.3, "Rh": -1.17, "Ir": -1.44}, "mean_basin_volumes_Å3": {"Sr": 21.5, "Rh": 32.2, "Ir": 35.7}}, "structure": {"cell": {"a": 4.521, "b": 4.759, "c": 10.303}, "sites": [["Sr", "2a", 0, 0, 0], ["Sr", "2b", 0.5, 0, 0.2919], ["Rh", "2a", 0, 0, 0.6829], ["Ir", "2b", 0.5, 0, 0.6055]], "relaxed_in": "r²SCAN", "starting_structure": "a calculated one from the Alexandria database"}, "ground_state": {"method": "r²SCAN", "program": "our DFT code", "energy_above_hull_meV_per_atom": 28, "magnetic_order": "none"}, "run_times": {"this_property": ["Our DFT code, r²SCAN single point with Bader charges (4 atoms, 2,000 k-points): 56 s on 4 vCPUs (AMD EPYC)."]}}